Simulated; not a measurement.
{"formula": "AgFe(SeO3)2", "space_group": "Pna2_1", "property": "band gap", "method": {"name": "HSE06, without phonons or spin–orbit coupling", "program": "dft", "known_error": "In our tests on 44 magnetic insulators of 3d metals, HSE06 missed the measured gap, mostly an edge of absorption, by 0.7 eV on average, and was usually too wide."}, "notes": ["Excitations within a partly filled d shell can absorb light far below this gap.", "Coordinates of k are in the reciprocal axes of the conventional cell.", "The remaining notes are on the crystal's structure and ground state.", "r²SCAN+U can choose the wrong magnetic order, or give one to a crystal that really has none."], "values": {"band_gap_eV": 3.08, "gap_type": "direct", "valence_top_at": "zone-boundary point k = (0, 0.5, 0)", "conduction_bottom_at": "zone-boundary point k = (0, 0.5, 0)", "least_direct_gap_eV": 3.08, "sizes_of_the_largest_moments_within_atomic_spheres_μB": {"Fe": 4.06}}, "structure": {"cell": {"a": 13.939, "b": 5.279, "c": 7.684}, "sites": [["Ag", "4a", 0.1202, 0.1247, 0], ["Fe", "4a", 0.1263, 0.7949, 0.4857], ["Se", "4a", 0.0276, 0.3071, 0.6689], ["Se", "4a", 0.2218, 0.2763, 0.3058], ["O", "4a", 0.0109, 0.5821, 0.5554], ["O", "4a", 0.037, 0.0953, 0.5004], ["O", "4a", 0.0869, 0.7585, 0.2314], ["O", "4a", 0.164, 0.8396, 0.7403], ["O", "4a", 0.2145, 0.4895, 0.4752], ["O", "4a", 0.2396, 1.0012, 0.4145]], "relaxed_in": "r²SCAN+U (U = 2.5 eV on Fe)", "starting_structure": "a measured one from the Crystallography Open Database"}, "ground_state": {"method": "r²SCAN+U", "program": "dft", "energy_above_hull_meV_per_atom": 0, "band_gap_eV": 2.07, "magnetic_order": "antiferromagnetic"}, "notes_on_the_results": {"notes": ["The valence bands are as high at a point near k = (0.17, 0.5, 0.22), to within 0.01 eV."]}, "run_times": {"this_property": ["HSE06 single point with band energies (40 atoms, 18 k-points, bands at 8 k-points, spin-polarised): 4.2 min on 32 vCPUs (AMD EPYC)."]}}